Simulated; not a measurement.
{"formula": "LaNbO4", "space_group": "P2/c", "property": "band gap", "method": {"name": "HSE06, without phonons or spin–orbit coupling, but for the values that name the coupling", "program": "dft"}, "notes": ["HSE06's band edges were sought on its k-mesh, at points where the ground state's bands lie at or near their edges, and where its own levels pointed to a narrower gap. So a place that symmetry doesn't fix is usually taken from those bands, and is only rough.", "Coordinates of k are in the reciprocal axes of the conventional cell."], "caution": "The crystal's structure or ground state is in some doubt; see the notes after the results.", "values": {"band_gap_eV": 4.94, "gap_type": "indirect", "valence_top_at": "Γ", "conduction_bottom_at": "near k = (0.36, 0.5, 0.33)", "least_direct_gap_eV": 5.23, "least_direct_gap_at": "Γ", "band_gap_with_spin_orbit_eV": 4.94}, "measured": ["Measured on LaNbO4 (monoclinic fergusonite, C2/c): band gap 4.35 eV (powder, UV-vis diffuse reflectance).", "Measured on LaNbO4 (C2/c): optical gap 4.35 eV (from a fit that allows for excitons, at an unstated temperature, by diffuse reflectance, on a powder)."], "structure": {"cell": {"a": 5.299, "b": 5.711, "c": 5.496, "beta": 95.76}, "sites": [["La", "2e", 0, 0.2396, 0.25], ["Nb", "2f", 0.5, 0.69, 0.25], ["O", "4g", 0.2627, 0.0981, 0.6105], ["O", "4g", 0.275, 0.4393, 0.9834]], "relaxed_in": "r²SCAN", "starting_structure": "a calculated one from the Alexandria database"}, "ground_state": {"method": "r²SCAN", "program": "dft", "energy_above_hull_meV_per_atom": 7, "band_gap_eV": 3.87, "magnetic_order": "none"}, "notes_on_the_results": {"notes": ["Spin–orbit coupling doesn't change the gap in r²SCAN on this structure, and so is taken not to change HSE06's.", "The remaining notes are on the crystal's structure and ground state.", "The crystal lies 7 meV per atom above another structure of this formula, a measured one (COD 1525401) in space group C2/c."], "on_the_method": {"known_error": "In our tests on 35 oxides of early transition metals to which it gave over 4 eV, HSE06's gap was always wider than the measured one, mostly an edge of absorption, by 1.0 eV on average."}}, "run_times": {"this_property": ["HSE06 single point with band energies (12 atoms, 36 k-points, bands at 9 k-points): 16 s on 16 vCPUs (AMD EPYC).", "r²SCAN+SOC single point with band energies (12 atoms, 60 k-points, with a search for the band edges over many further k-points): 11 s on 16 vCPUs (AMD EPYC).", "Together these used 7.2 vCPU-minutes.", "Of these, the runs added for a study of the band edges with spin–orbit coupling (methods run: r²SCAN+SOC) used 2.9 vCPU-minutes.", "A calculation may also rest on runs that weren't added for it."]}}